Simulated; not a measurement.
{"formula": "C8H20AlNO", "space_group": "P-1", "property": "refractive index and optical absorption", "method": {"name": "r²SCAN+rVV10 by independent particles, moved to HSE06's gap, without excitons, local fields, phonons or spin–orbit coupling", "program": "dft", "known_error": "In our tests on three crystals of molecules or rare-gas atoms the refractive index was 6 to 9% too high, partly because their relaxed cells are denser than the measured ones."}, "notes": ["The onsets rest on HSE06's gap, which is too narrow in such crystals, and leave out excitons, which lower a real edge and so take back much of that error, or reverse it. In our two tests, that gap lay 0.3 and 0.4 eV above the measured edge of absorption.", "The remaining notes are on the crystal's structure and ground state.", "In a crystal of molecules, the gap in r²SCAN+rVV10 was typically 35 to 45% narrower than by G₀W₀ in our tests."], "structure": {"cell": {"a": 7.793, "b": 8.065, "c": 9.274, "alpha": 67.19, "beta": 84.56, "gamma": 69.69}, "sites": [["N", "2i", 0.2442, 0.4278, 0.2089], ["H", "2i", 0.0331, 0.1918, 0.3932], ["H", "2i", 0.0405, 0.585, 0.3185], ["H", "2i", 0.0537, 0.797, 0.0365], ["H", "2i", 0.0923, 0.3037, 0.5025], ["H", "2i", 0.0806, 0.8919, 0.1714], ["H", "2i", 0.1641, 0.8318, 0.7917], ["H", "2i", 0.2043, 0.0583, 0.5453], ["H", "2i", 0.2495, 0.1219, 0.9344], ["H", "2i", 0.2745, 0.7852, 0.0802], ["H", "2i", 0.2799, 0.7056, 0.6728], ["H", "2i", 0.2619, 0.6926, 0.4116], ["H", "2i", 0.2587, 0.0758, 0.2053], ["H", "2i", 0.2792, 0.2672, 0.7431], ["H", "2i", 0.3158, 0.4427, 0.4967], ["H", "2i", 0.3837, 0.6578, 0.8509], ["H", "2i", 0.41, 0.231, 0.3967], ["H", "2i", 0.437, 0.2027, 0.8938], ["H", "2i", 0.4272, 0.9431, 0.3596], ["H", "2i", 0.4434, 0.5453, 0.3399], ["H", "2i", 0.4742, 0.109, 0.1839], ["Al", "2i", 0.1566, 0.4812, 0.9019], ["C", "2i", 0.1435, 0.7761, 0.1294], ["C", "2i", 0.1466, 0.1969, 0.45], ["C", "2i", 0.1727, 0.5858, 0.265], ["C", "2i", 0.2518, 0.6914, 0.7944], ["C", "2i", 0.2905, 0.2457, 0.8664], ["C", "2i", 0.2948, 0.2354, 0.3348], ["C", "2i", 0.3069, 0.5628, 0.3864], ["C", "2i", 0.3678, 0.0828, 0.2659], ["O", "2i", 0.0999, 0.446, 0.1082]], "relaxed_in": "r²SCAN+rVV10", "starting_structure": "a measured one from the Crystallography Open Database"}, "values": {"refractive_index_at_long_wavelengths": 1.57, "electronic_permittivity": 2.46, "refractive_index_at_589_nm": 1.58, "refractive_index_at_589_nm_by_polarisation": {"at 45° from a": 1.57, "nearly perpendicular to the ac plane": 1.58, "at 40° from c": 1.6}, "birefringence_at_long_wavelengths": 0.024, "birefringence_at_589_nm": 0.025, "abbe_number": 62, "onset_of_direct_absorption_at_1_per_μm_eV": 6.33, "onset_above_band_gap_eV": 0.26, "onset_of_direct_absorption_at_10_per_μm_eV": 7.31, "direct_absorption_at_589_nm_per_μm": 0, "efficiency_of_an_ideal_solar_cell_0.5_μm_thick_by_direct_absorption_percent": 0.0}, "ground_state": {"method": "r²SCAN+rVV10", "program": "dft", "energy_above_hull_meV_per_atom": 201, "magnetic_order": "none"}, "notes_on_the_results": {"notes": ["Every transition is moved up by 1.14 eV, which makes the least direct gap 6.17 eV, as in HSE06. The band gap in HSE06 is 6.07 eV, and without phonons nothing is absorbed between the two.", "The transition across r²SCAN+rVV10's least direct gap, at Γ, is forbidden or nearly so: its Kane energy 2|p|²/m is under 0.01 eV. The first transition at that point whose mean Kane energy is 1 eV or more lies 1.69 eV higher.", "Some polarisation reaches 1 per μm at 6.30 eV, and at 6.40 eV all of them do, a spread of 0.10 eV. The first polarisation lies at 20° from b and the last at 29° from b, 48° apart.", "Up to 13 eV, the mean ε₂, smoothed by 0.1 eV, has a peak of 3.6 at 11.6 eV.", "The remaining notes are on the crystal's structure and ground state.", "Its volume ends 5% smaller than in the measured structure from which it began. The calculation leaves out thermal and zero-point expansion."]}, "run_times": {"this_property": ["HSE06 single point with band energies (62 atoms, 12 k-points, bands at 7 k-points): 28 s on 16 vCPUs (AMD EPYC).", "r²SCAN+rVV10 single point with independent-particle optics (62 atoms, 36 k-points, 200 bands, k·p interpolation between the k-points): 55 s on 16 vCPUs (Intel Xeon).", "r²SCAN+rVV10 single point with independent-particle optics (62 atoms, 36 k-points, 1 k-point for the optics, 94 empty bands): 22 s on 16 vCPUs (AMD EPYC).", "Together these used 28 vCPU-minutes."]}}